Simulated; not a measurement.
{"formula": "Sb2S3", "space_group": "P-1", "property": "band gap under pressure", "method": {"name": "r²SCAN+rVV10, from cells of slightly less and more volume with the shape and atoms relaxed, at 0 K", "program": "dft", "known_error": "In our tests of r²SCAN on nine mostly stiff crystals without moments, the gap's dE/d ln V was on average 1.0 eV from the measured one and its dE/dP 7 meV per GPa, though a soft crystal's error per GPa can be many times that."}, "notes": ["Its molecules, chains or layers are only weakly bound to one another, so the modulus, and any slope per GPa, is rough.", "The slopes leave out spin–orbit coupling, which can change them.", "The remaining notes are on the crystal's structure and ground state.", "The gap in r²SCAN+rVV10 is typically 20 to 30% too narrow, by our tests."], "caution": "The crystal's structure or ground state is in some doubt; see the notes after the results.", "structure": {"cell": {"a": 6.211, "b": 8.804, "c": 10.501, "alpha": 100.19, "beta": 97.85, "gamma": 89.09}, "sites": [["Sb", "2i", 0.0624, 0.1378, 0.1507], ["Sb", "2i", 0.1632, 0.8184, 0.3454], ["Sb", "2i", 0.42, 0.6965, 0.6632], ["Sb", "2i", 0.3882, 0.3664, 0.8343], ["S", "2i", 0.0593, 0.0904, 0.3766], ["S", "2i", 0.0383, 0.27, 0.8752], ["S", "2i", 0.2321, 0.394, 0.2366], ["S", "2i", 0.2777, 0.4308, 0.6141], ["S", "2i", 0.3106, 0.7678, 0.8841], ["S", "2i", 0.4879, 0.892, 0.2608]], "relaxed_in": "r²SCAN+rVV10", "starting_structure": "a guess, made by putting other elements into another crystal's structure, and relaxing or resizing it with learned potentials"}, "values": {"gap_slope_with_pressure_meV_per_GPa": -164, "gap_slope_with_log_volume_eV": 2.38, "least_direct_gap_slope_with_log_volume_eV": 2.16, "hydrostatic_bulk_modulus_GPa": 14.5}, "measured": ["Measured on Sb2S3 (Pnma): bulk modulus 27.2 GPa (300 K, synchrotron powder XRD).", "Measured on Sb2S3 (Pnma): bulk modulus 26.9 GPa.", "Measured on Sb2S3 (Pnma): pressure slope of the gap -70 meV/GPa."], "ground_state": {"method": "r²SCAN+rVV10", "program": "dft", "energy_above_hull_meV_per_atom": 39, "band_gap_eV": 1.95, "band_gap_with_spin_orbit_eV": 1.92, "magnetic_order": "none"}, "notes_on_the_results": {"notes": ["With 2% less and more volume (steps of 0.02 in ln V), and the shape and atoms relaxed, the pressure changes by +0.31 and −0.27 GPa, which is a bulk modulus of 14.5 GPa. Each 1% of volume changes a by 0.16%, b by 0.39% and c by 0.42%, and the angles too.", "The r²SCAN+rVV10 gap changes by −48 meV when squeezed and by +47 meV when stretched, so dE/d ln V is 2.38 eV and dE/dP is −164.4 meV per GPa.", "The least direct gap changes by −45 meV when squeezed and by +41 meV when stretched, so its dE/d ln V is 2.16 eV and its dE/dP is −149.1 meV per GPa.", "The remaining notes are on the crystal's structure and ground state.", "The crystal lies 39 meV per atom above another structure of this formula, one from the Materials Project in space group Pnma, whose strongest bonds, judged by their lengths, form chains."]}, "run_times": {"this_property": ["r²SCAN+rVV10 relaxation in a fixed cell, 11 runs (20 atoms, 72 k-points): from 14 s (1 step) to 59 s (6 steps) on 16 vCPUs (AMD EPYC), summing to 7.4 min.", "r²SCAN+rVV10 single point with band energies, 3 runs (20 atoms, 24 k-points, bands at 39 k-points): 14 to 15 s each on 16 vCPUs (AMD EPYC), summing to 44 s.", "Together these used 2.2 vCPU-hours."]}}